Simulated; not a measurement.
{"material": "amorphous SiO₂/largely crystalline HfO₂ with an oxide layer of 75% Dy and 25% Na", "family": "dipole layers between amorphous silica and largely crystalline hafnia", "design": {"dopant": "Na", "codopant": "Dy", "share": 75}, "added_cations_1e14_per_cm2": {"Dy": 5.44, "Na": 1.81}, "method": "Learned potentials made this structure. NEP89 quenched the two films, and PET-MAD relaxed them, and then, with every mass set to 25 u, melted the middle of the stack at 5000 K, held it at 3200 K for 4.5 ps, cooled it to 1400 K in 9 ps and then to 100 K, and relaxed it. r²SCAN in our DFT code at 500 eV (PAW, Γ point, dipole correction) then relaxed it for up to 12 steps, towards 0.12 eV/Å. Atoms tagged 0 stayed where the potentials put them, and those tagged 2 moved as one body. The undoped stacks' and crystalline oxides' values were calculated beforehand in our DFT code, with the same PAW files. A threshold shift is the vacuum step of a blank, which is the same stack with a layer of HfO₂, less this stack's. The learned potential is poor for open 4f shells, so it melted Y in place of Dy, and only the DFT relaxation tells the two apart. There Dy is trivalent, with its 4f electrons held in the core, so their levels are left out of the gap.", "check_against_measurements": "This method missed its check: for six elements, differences between mean shifts were 0.32 V off, where 0.25 was allowed and predicting no change gives 0.44. That supports a large change's direction, and not its size. The other quantities are unchecked. Measured with Dy alone, in other stacks: about −0.25 V from a 1 nm cap, of which an unknown share reached the interface (Van Elshocht et al., Journal of Vacuum Science and Technology B 27, 209, 2009). No measured shift was compared for Na.", "limits": "There is no silicon channel, gate metal or fixed charge, and the layer was put at the interface by hand. The potentials have no explicit long-range electrostatics. PET-MAD's energies favour large dipoles more than r²SCAN's do, so it probably exaggerates differences between layers. The slab's free faces can set its gap. The melt's height is fixed by an assumed volume for each oxide, which the added thickness mostly repeats.", "note": "This is one small glass. Its step scatters from glass to glass by 0.6 to 1.2 V, depending on the layer, so only the mean of many is a prediction. A state's shares are as our DFT code divides it among the atoms, and another division would give other shares.", "caution": "Some of these results are doubtful; see the notes after them.", "zero_of_the_shifts": "The blank only adds HfO₂ to HfO₂, which should shift nothing, yet its vacuum step lies 0.26 ± 0.05 V from that of the stack with no layer, for an unknown cause. So the zero of these shifts is unsure by about that much, and those from the blank were mostly more negative than the measured ones.", "threshold_shift_of_all_cells_V": {"mean": -0.84, "standard_error": 0.089, "cells": 127, "mean_from_the_stack_with_no_layer": -0.579}, "r2SCAN": {"vacuum_step_hafnia_less_silica_eV": -1.49, "slab_gap_eV": 4.038, "highest_filled_state_shares": {"Si": 0.0, "O": 0.93, "Hf": 0.02, "Dy": 0.05, "Na": 0.01}, "lowest_empty_state_shares": {"Si": 0.0, "O": 0.42, "Hf": 0.56, "Dy": 0.02, "Na": 0.0}, "threshold_shift_V": -0.815, "largest_force_left_eV_per_angstrom": 0.1, "dopants": {"Dy": {"effective_coordination_number": 5.2, "oxygen_bond_angstrom": 2.26, "share_of_its_oxygens_on_Si": 0.33, "share_of_its_oxygens_on_Hf": 0.74}, "Na": {"effective_coordination_number": 3.68, "oxygen_bond_angstrom": 2.388, "share_of_its_oxygens_on_Si": 0.75, "share_of_its_oxygens_on_Hf": 0.12}}, "Si_O_Si_bridges": 41, "oxygens_on_one_Si": 14, "O_O_bonds": 0}, "structure_from_the_learned_potentials": {"cell_angstrom": [10.5, 10.5, 29.0], "elements": "Si O Si Si Si O O Si O O Si O O O O O Si O Si O O O O Si O Si Si O O O O Si O O O Si Si Si O O O Si Si Si Si O Si O O O O O O Si O O Si O O O O O O O O O Si O O Si O O Hf Hf O O O O Hf O Hf O O O O O O O Hf O O O O Hf Hf O O O Hf Hf O O Hf Hf O O O Hf O O O O O O O Hf Hf O Hf O O O O O O O O Hf O Hf O Hf Hf O O Hf O Hf O Hf O Hf Hf O O Dy O O O O O O Dy Na Dy O O Dy Na O Dy Dy", "tags": "000101000001100001110101011000110100001110110110101011000011010011101011212221211122111211212222122122212211221122212211112211121211211221221111111111111111111111", "positions_angstrom": [[4.517, 4.554, 6.181], [3.075, 4.313, 6.875], [4.161, 9.939, 6.198], [10.386, 8.082, 11.243], [8.043, 7.101, 6.264], [4.442, 0.446, 10.188], [4.951, 3.144, 5.525], [3.866, 0.668, 8.679], [1.1, 3.578, 8.541], [8.564, 9.489, 8.63], [5.426, 1.963, 6.542], [10.192, 7.538, 12.749], [8.245, 0.009, 11.04], [9.339, 2.092, 8.27], [1.422, 2.11, 6.434], [8.844, 5.83, 5.668], [1.598, 0.598, 7.015], [5.323, 9.611, 12.411], [2.882, 1.772, 14.765], [8.884, 7.948, 10.592], [9.036, 8.365, 6.326], [5.083, 3.989, 11.415], [6.899, 2.22, 7.107], [1.281, 10.471, 16.455], [2.257, 0.732, 8.493], [5.072, 5.565, 11.065], [7.951, 9.203, 10.078], [7.51, 6.721, 7.762], [4.508, 1.939, 7.896], [8.569, 0.456, 6.373], [2.506, 5.278, 14.125], [2.715, 7.353, 11.18], [5.689, 4.797, 7.288], [1.244, 7.358, 15.205], [2.621, 10.382, 5.979], [6.006, 6.187, 8.06], [9.541, 4.578, 6.383], [8.461, 1.982, 6.888], [6.345, 9.0, 10.055], [5.678, 6.495, 12.22], [5.755, 5.952, 9.624], [9.264, 9.726, 7.162], [1.266, 4.234, 14.101], [2.566, 6.967, 14.279], [1.624, 3.633, 6.988], [1.568, 2.809, 14.886], [9.628, 0.18, 11.899], [5.227, 0.574, 5.727], [3.414, 5.905, 10.898], [0.638, 4.596, 6.124], [0.729, 3.953, 12.593], [5.017, 7.252, 7.34], [1.191, 7.373, 10.554], [4.974, 9.49, 10.864], [9.304, 4.631, 8.017], [4.519, 5.859, 5.19], [5.155, 7.275, 5.713], [0.322, 10.137, 7.207], [9.407, 10.176, 13.405], [3.528, 2.04, 13.33], [6.736, 7.377, 5.329], [7.798, 8.786, 14.91], [4.384, 8.617, 5.292], [4.37, 9.854, 7.838], [2.497, 7.586, 12.779], [9.785, 3.739, 10.444], [9.801, 3.302, 12.005], [8.979, 3.137, 5.866], [3.71, 8.478, 10.578], [10.008, 3.449, 8.902], [3.871, 2.229, 15.958], [10.103, 1.71, 11.946], [3.66, 2.917, 22.29], [2.013, 1.425, 19.571], [8.903, 1.506, 21.804], [3.662, 1.545, 23.764], [1.912, 4.035, 21.987], [7.167, 8.002, 20.225], [0.161, 2.92, 22.285], [7.129, 3.167, 20.139], [5.429, 7.0, 19.572], [9.455, 7.511, 17.786], [5.408, 1.506, 21.804], [3.658, 6.805, 23.735], [5.7, 8.389, 18.064], [9.169, 2.376, 18.182], [6.083, 3.612, 14.781], [1.915, 9.292, 21.976], [8.956, 7.108, 19.685], [8.978, 2.5, 15.414], [7.16, 4.365, 23.808], [1.14, 4.405, 17.579], [3.657, 4.363, 23.81], [0.163, 8.175, 22.256], [5.408, 5.513, 23.373], [8.908, 4.032, 21.993], [9.239, 6.752, 15.405], [3.666, 9.601, 23.794], [8.913, 0.25, 23.381], [0.254, 6.21, 16.818], [5.408, 4.033, 21.998], [0.162, 4.365, 23.802], [7.163, 8.172, 22.26], [5.806, 2.156, 16.229], [0.159, 6.805, 23.728], [5.406, 6.76, 21.782], [5.007, 1.615, 18.352], [10.466, 3.008, 16.617], [5.417, 9.29, 21.978], [1.912, 6.765, 21.777], [4.569, 5.236, 19.129], [8.504, 3.747, 12.803], [7.157, 1.547, 23.765], [0.164, 9.602, 23.794], [0.162, 1.546, 23.755], [9.319, 1.144, 19.769], [3.664, 8.172, 22.257], [7.157, 6.805, 23.736], [8.224, 4.199, 18.664], [3.657, 7.883, 20.084], [0.12, 4.709, 15.105], [2.223, 0.331, 15.149], [8.904, 6.761, 21.778], [7.167, 9.602, 23.799], [6.311, 1.116, 14.512], [3.317, 3.006, 20.056], [0.164, 8.063, 20.199], [1.912, 5.513, 23.366], [3.154, 10.388, 19.544], [7.157, 2.919, 22.291], [1.895, 9.329, 17.378], [9.873, 8.367, 14.493], [8.91, 5.513, 23.368], [9.775, 5.267, 19.567], [6.791, 0.375, 16.938], [5.415, 0.251, 23.382], [1.916, 1.508, 21.802], [5.961, 10.357, 18.624], [8.912, 9.29, 21.976], [1.916, 0.251, 23.38], [9.105, 4.716, 16.951], [1.903, 8.698, 19.251], [5.265, 3.351, 19.334], [7.63, 0.149, 19.547], [7.268, 6.026, 18.729], [8.238, 0.464, 15.138], [0.231, 9.692, 11.224], [6.607, 6.288, 15.249], [1.605, 6.814, 18.344], [6.426, 3.628, 17.609], [0.333, 2.697, 20.19], [3.98, 7.33, 14.896], [1.625, 5.034, 19.627], [4.662, 5.228, 15.649], [5.803, 7.892, 13.774], [1.19, 1.401, 17.356], [0.45, 0.053, 19.623], [8.112, 4.664, 14.808], [2.707, 3.647, 11.105], [10.325, 9.98, 15.883], [7.461, 7.488, 16.702], [5.619, 2.486, 12.94]]}, "structure_after_r2SCAN": {"cell_angstrom": [10.5, 10.5, 29.0], "elements": "Si O Si Si Si O O Si O O Si O O O O O Si O Si O O O O Si O Si Si O O O O Si O O O Si Si Si O O O Si Si Si Si O Si O O O O O O Si O O Si O O O O O O O O O Si O O Si O O Hf Hf O O O O Hf O Hf O O O O O O O Hf O O O O Hf Hf O O O Hf Hf O O Hf Hf O O O Hf O O O O O O O Hf Hf O Hf O O O O O O O O Hf O Hf O Hf Hf O O Hf O Hf O Hf O Hf Hf O O Dy O O O O O O Dy Na Dy O O Dy Na O Dy Dy", "tags": "000101000001100001110101011000110100001110110110101011000011010011101011212221211122111211212222122122212211221122212211112211121211211221221111111111111111111111", "positions_angstrom": [[4.517, 4.554, 6.181], [3.075, 4.313, 6.875], [4.161, 9.939, 6.198], [10.39, 8.097, 11.246], [8.043, 7.101, 6.264], [4.443, 0.464, 10.184], [4.951, 3.144, 5.525], [3.866, 0.668, 8.679], [1.1, 3.578, 8.541], [8.564, 9.489, 8.63], [5.426, 1.963, 6.542], [10.196, 7.541, 12.747], [8.263, 0.047, 11.018], [9.339, 2.092, 8.27], [1.422, 2.11, 6.434], [8.844, 5.83, 5.668], [1.598, 0.598, 7.015], [5.318, 9.662, 12.409], [2.898, 1.81, 14.732], [8.884, 7.978, 10.604], [9.036, 8.365, 6.326], [5.108, 4.048, 11.452], [6.899, 2.22, 7.107], [1.298, 10.498, 16.415], [2.257, 0.732, 8.493], [5.073, 5.614, 11.073], [7.951, 9.227, 10.08], [7.51, 6.721, 7.762], [4.508, 1.939, 7.896], [8.569, 0.456, 6.373], [2.498, 5.312, 14.098], [2.712, 7.382, 11.174], [5.689, 4.797, 7.288], [1.238, 7.38, 15.192], [2.621, 10.382, 5.979], [6.006, 6.187, 8.06], [9.541, 4.578, 6.383], [8.461, 1.982, 6.888], [6.346, 9.031, 10.062], [5.667, 6.58, 12.202], [5.75, 5.968, 9.624], [9.264, 9.726, 7.162], [1.258, 4.266, 14.081], [2.554, 6.998, 14.265], [1.624, 3.633, 6.988], [1.578, 2.838, 14.847], [9.633, 0.197, 11.898], [5.227, 0.574, 5.727], [3.414, 5.933, 10.908], [0.638, 4.596, 6.124], [0.722, 3.986, 12.575], [5.017, 7.252, 7.34], [1.192, 7.397, 10.543], [4.973, 9.517, 10.867], [9.304, 4.631, 8.017], [4.519, 5.859, 5.19], [5.155, 7.275, 5.713], [0.322, 10.137, 7.207], [9.361, 10.179, 13.39], [3.561, 2.082, 13.304], [6.736, 7.377, 5.329], [7.783, 8.803, 14.921], [4.384, 8.617, 5.292], [4.37, 9.854, 7.838], [2.486, 7.63, 12.771], [9.767, 3.731, 10.439], [9.803, 3.309, 12.0], [8.979, 3.137, 5.866], [3.709, 8.507, 10.577], [10.008, 3.449, 8.902], [3.876, 2.276, 15.932], [10.128, 1.72, 11.965], [3.635, 2.955, 22.262], [1.994, 1.459, 19.554], [8.878, 1.544, 21.777], [3.637, 1.583, 23.737], [1.888, 4.073, 21.96], [7.142, 8.053, 20.193], [0.136, 2.958, 22.258], [7.114, 3.213, 20.116], [5.403, 7.037, 19.547], [9.436, 7.552, 17.757], [5.383, 1.544, 21.776], [3.633, 6.842, 23.708], [5.684, 8.411, 18.027], [9.165, 2.411, 18.159], [6.094, 3.62, 14.748], [1.89, 9.33, 21.948], [8.932, 7.14, 19.657], [8.964, 2.528, 15.403], [7.135, 4.403, 23.781], [1.116, 4.427, 17.562], [3.632, 4.4, 23.783], [0.138, 8.213, 22.229], [5.383, 5.551, 23.346], [8.884, 4.07, 21.966], [9.218, 6.763, 15.384], [3.641, 9.639, 23.767], [8.888, 0.288, 23.354], [0.234, 6.238, 16.809], [5.383, 4.071, 21.97], [0.137, 4.403, 23.775], [7.138, 8.209, 22.233], [5.81, 2.181, 16.213], [0.134, 6.843, 23.7], [5.381, 6.798, 21.754], [4.997, 1.636, 18.322], [10.46, 3.03, 16.593], [5.392, 9.327, 21.951], [1.888, 6.802, 21.75], [4.575, 5.26, 19.116], [8.498, 3.741, 12.791], [7.132, 1.585, 23.738], [0.14, 9.64, 23.767], [0.137, 1.584, 23.728], [9.303, 1.189, 19.748], [3.639, 8.21, 22.23], [7.132, 6.843, 23.709], [8.201, 4.237, 18.629], [3.637, 7.921, 20.059], [0.114, 4.732, 15.088], [2.254, 0.361, 15.118], [8.879, 6.799, 21.751], [7.142, 9.64, 23.772], [6.32, 1.131, 14.51], [3.297, 3.036, 20.03], [0.137, 8.097, 20.174], [1.887, 5.551, 23.339], [3.13, 10.428, 19.519], [7.133, 2.957, 22.264], [1.902, 9.361, 17.352], [9.853, 8.382, 14.482], [8.885, 5.551, 23.341], [9.759, 5.302, 19.529], [6.794, 0.4, 16.924], [5.39, 0.289, 23.355], [1.891, 1.546, 21.775], [5.95, 10.374, 18.594], [8.888, 9.328, 21.949], [1.891, 0.289, 23.352], [9.086, 4.744, 16.923], [1.878, 8.731, 19.224], [5.249, 3.379, 19.31], [7.605, 0.216, 19.526], [7.258, 6.064, 18.711], [8.236, 0.477, 15.154], [0.243, 9.706, 11.245], [6.599, 6.301, 15.203], [1.582, 6.843, 18.328], [6.414, 3.66, 17.587], [0.315, 2.744, 20.164], [3.97, 7.359, 14.88], [1.583, 5.048, 19.608], [4.667, 5.23, 15.537], [5.793, 7.95, 13.784], [1.178, 1.421, 17.308], [0.424, 0.092, 19.588], [8.118, 4.689, 14.78], [2.774, 3.65, 11.208], [10.349, 10.001, 15.835], [7.434, 7.486, 16.686], [5.66, 2.496, 12.922]]}, "notes_on_the_results": {"known_limit": "Where our DFT code holds a lanthanide's 4f shell in the core, it uses pslibrary's PAW files with an added f projector. That projector was set by agreement with VASP, so a repeat in VASP isn't wholly independent. "}, "run_times": ["melt and quench of 2 cells with the learned potential PET-MAD, 64 runs (162 atoms): 2,286 to 7,151 s each on 4 vCPUs (AMD EPYC, Intel Xeon).", "r²SCAN relaxation in our DFT code, 127 runs (162 atoms): 120 to 1,140 s each on 16 vCPUs (AMD EPYC, Intel Xeon).", "HSE06 single point in our DFT code, 4 runs (162 atoms): 818 to 1,476 s each on 16 vCPUs (Intel Xeon)."]}